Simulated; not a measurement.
{"step": "(Cp)* → CHCHCHCHCH*", "abbreviations": {"Cp": "cyclopentadienyl, C5H5"}, "face": "CoSi₂(110)", "about": "Part of a network of reactions for the thermal atomic layer deposition of CoSi2 on itself. The slab was cut from the crystal at rev-vdW-DF2's lattice (a = 5.349 Å), and is 7.6 Å thick, with its lowest 60% of atoms held and Co and Si outermost. In rev-vdW-DF2 its surface energy is 16% above that of the lowest face that was tried, (111), at chemical potentials midway between those of the film's equilibria with its two neighbouring solids. In rev-vdW-DF2's tests of this slab with Cl, CO and an adatom, a finer k-mesh than the energies' moved an energy of adsorption by up to 0.03 eV (1.8%), a wider cell (where the site was the same) by 0.02 eV (1.3%), and more held layers by 0.03 eV (1.8%), where the percentages are of those energies' mean size.", "method": "Plane-wave PAW DFT in our DFT code. rev-vdW-DF2 made the structures and vibrations, from starts that learned potentials proposed, and r²SCAN+rVV10, optB88-vdW and RPBE are single points on those structures. optB88-vdW is close kin to rev-vdW-DF2, so their agreement shows little, and RPBE has no dispersion, so it binds large fragments too weakly. A star marks what is adsorbed. Each fragment is alone in its cell on a clean face, where a film that grows is crowded and rough. Energies are electronic, with no zero-point energy unless they say so. The slab is Co30Si60, with its lowest 54 atoms held, in a cell of 1.21 nm² by 25 Å, with a dipole correction. Its k-mesh is 2×2 shifted for structures and 3×3 shifted for energies, which are extrapolated from a Gaussian smearing of 0.2 eV. Each energy had a search for lower electronic states. rev-vdW-DF2's also tested for a magnet, and the other methods have spin only where it found one. Wavenumbers are with the slab held still, so by the reduced mass the stretch of a bond to one of its atoms is too low, by up to about half where that atom is much the lighter. Reactants and products are each at their lowest found, and apart, from runs that aren't among those timed here. Atoms count as bonded within 1.22 times the sum of their covalent radii plus 0.1 Å, and hollows of different stacking aren't told apart.", "search": "The learned potential PET-MAD began 18 scans and 40 guesses with the bonds half made, and refined the lowest, which it also tried at 24 other places. Another learned potential climbed from 32 copies of the lowest tops. DFT tried 2 of the lowest paths, and a lower one may exist. Moves between sites and conformers are taken to be faster than the step. One calculator jumped between all these structures, which is the likely cause of any warning on its trajectory's energy.", "known_errors": ["Against 15 barriers of small molecules on Ru, Rh, Ir and NiAl, derived from measurements (three are those of functionals that match molecular beams, one of them RPBE), the mean absolute error was 0.41 eV (46% of the mean size) in rev-vdW-DF2, 0.50 (55%) in r²SCAN+rVV10, 0.35 (39%) in optB88-vdW and 0.16 (18%) in RPBE. On average rev-vdW-DF2 put the 7 from the gas 0.56 eV (77%) too low, the 5 splittings on the surface 0.29 eV (31%) too low and the 3 recombinations 0.28 eV (22%) too high. In rev-vdW-DF2, 29 differences between them of over 0.2 eV (0.87 on average) were 58% off, and 86% had the right sign. So rev-vdW-DF2 missed our pass mark (0.2 eV and 25%, with differences under 50% off and 85% right in sign). RPBE met it. Trends between faces are barely tested. No measured case had a halogen, a precursor or a large ligand, or was on Mo or a silicide.", "A random 162 steps were searched again on PET-MAD alone, about three times as hard and from another seed. In rev-vdW-DF2 its top was over 0.1 eV lower (about 14% of a typical barrier) in 24, and that much higher in 11. Only 10 of the lower ones were converged saddles that lead to the products, and those were at most 0.5 eV lower.", "As a test of the program alone, VASP made r²SCAN+rVV10 single points on the same structures for 1099 steps of smaller fragments without spin. Its barriers differed from our DFT code's by a mean 0.004 eV (0.6% of their mean size), and by at most 0.03."], "outcome": "The top is a saddle that was converged on DFT's forces, with a negative curvature along its mode. DFT relaxations from its two sides gave the structures before and after it. Those could stop at 0.05 eV/Å, so either may be a shelf and no true minimum.", "top_above_the_reactants_eV": {"rev-vdW-DF2": 0.83, "r²SCAN+rVV10": 0.69, "optB88-vdW": 0.94, "RPBE": 0.84, "range": "0.25 eV, 30% of their mean size (0.25 eV without RPBE)"}, "reaction_energy_eV": {"rev-vdW-DF2": 0.03, "r²SCAN+rVV10": -0.09, "optB88-vdW": 0.0, "RPBE": -0.03, "range": "0.12 eV, of values near zero (0.12 eV without RPBE)", "signs": "too near zero to tell"}, "rates": {"about": "By transition-state theory, at kT/h over the highest in free energy of the top and the two sides, with no tunnelling, diffusion or count of equivalent paths. Where two fragments meet, a constant is per site, and is to be multiplied by both coverages. The adsorbate's atoms vibrate harmonically on a rigid slab, with imaginary modes and those under 50 cm⁻¹ raised to that, which understates the entropy of what is loosely bound.", "°C": [200, 300, 400], "forward": {"rev-vdW-DF2_zero_point_change_to_the_top_eV": -0.09, "rev-vdW-DF2_prefactor_over_the_top_at_300_°C_per_s": "2.5e+13", "log10_rate_constant_per_s": {"rev-vdW-DF2": [5.4, 6.9, 7.9], "r²SCAN+rVV10": [6.9, 8.2, 9.0], "optB88-vdW": [4.3, 5.9, 7.1], "RPBE": [5.3, 6.8, 7.9], "range": [2.6, 2.3, 1.9], "range_without_RPBE": [2.6, 2.3, 1.9]}}, "backward": {"rev-vdW-DF2_zero_point_change_to_the_top_eV": -0.06, "rev-vdW-DF2_prefactor_over_the_top_at_300_°C_per_s": "2.5e+12", "log10_rate_constant_per_s": {"rev-vdW-DF2": [4.4, 5.8, 6.8], "r²SCAN+rVV10": [4.8, 6.1, 7.1], "optB88-vdW": [3.0, 4.7, 5.9], "RPBE": [3.7, 5.2, 6.3], "range": [1.8, 1.4, 1.2], "range_without_RPBE": [1.8, 1.4, 1.2]}}}, "in_rev-vdW-DF2": {"apart": {"(Cp)*": "C to 1 Co; C to 1 Si (×3); C to 1 Co and 1 Si", "CHCHCHCHCH*": "C to 1 Co and 1 Si (×2); C to 1 Co"}, "along_the_path": {"before": {"eV_against_the_top_on_the_structures_mesh": -0.7, "parting_C1–C9_Å": 1.54, "bonded": "C to 1 Co and 1 Si (×2); C to 1 Co (×2); C to 1 Si"}, "top": {"eV_against_the_top_on_the_structures_mesh": 0.0, "parting_C1–C9_Å": 2.19, "bonded": "C to 1 Co and 1 Si (×2); C to 1 Co (×2); C to 1 Si"}, "after": {"eV_against_the_top_on_the_structures_mesh": -0.45, "parting_C1–C9_Å": 2.82, "bonded": "C to 1 Co and 1 Si (×2); C to 1 Co (×2); C to 1 Si"}}, "at_the_top": {"bonds_to_the_slab_Å": {"C1–Si(s)": [1.98], "C1–Co(s)": [2.0], "C3–Co(s)": [2.1], "C5–Si(s)": [1.97], "C7–Co(s)": [2.09], "C9–Si(s)": [1.97], "C9–Co(s)": [2.0]}, "own_bonds_Å": {"C1–C3": 1.42, "C3–C5": 1.51, "C5–C7": 1.51, "C7–C9": 1.42}, "bader_charge_e": -1.66, "bader_charges_e": {"C1": -0.63, "C3": -0.1, "C5": -0.51, "C7": -0.1, "C9": -0.63}, "work_function_eV": {"clean": 5.09, "with_it": 4.43}, "d_band_centre_of_the_bonded_atoms_when_clean_eV": -1.17, "largest_move_of_a_slab_atom_Å": 0.16, "wavenumbers_cm-1": "224i 143 224 229 340 371 505 520 520 594 707 737 776 832 838 856 905 941 1017 1028 1155 1172 1201 1308 1314 3034 3041 3048 3055 3058", "structure_Å": "C1 0.00 0.00 1.56; H2 0.67 0.72 2.03; C3 -1.31 -0.32 2.01; H4 -1.80 0.29 2.77; C5 -1.70 -1.78 1.88; H6 -2.56 -2.09 2.47; C7 -0.47 -2.65 2.01; H8 -0.46 -3.43 2.77; C9 0.74 -2.06 1.56; H10 1.72 -2.19 2.03; Co(s) -1.25 0.47 0.07; Si(s) 0.61 -0.94 -0.07; Si(s) -1.88 -1.83 -0.08; Co(s) 0.07 -3.22 0.07"}}, "run_times": ["a search for a fragment's poses with the learned potential PET-MAD (100 atoms): 697 s on 16 vCPUs (AMD EPYC).", "a search for a step's saddles with the learned potential PET-MAD (100 atoms): 763 s on 16 vCPUs (AMD EPYC).", "rev-vdW-DF2 search for a saddle and its ends in our DFT code, with the learned potential PET-MAD choosing the steps (100 atoms): 2,164 s on 16 vCPUs (Intel Xeon).", "rev-vdW-DF2 relaxation of a slab in our DFT code (90 atoms): 25 s on 16 vCPUs (AMD EPYC).", "rev-vdW-DF2 single point on a slab in our DFT code, with a search for lower electronic states, 3 runs (90 to 100 atoms): 59 to 470 s each on 16 vCPUs (AMD EPYC, Intel Xeon).", "r²SCAN+rVV10 single point on a slab in our DFT code, with a search for lower electronic states, 2 runs (90 to 100 atoms): 132 to 150 s each on 16 vCPUs (AMD EPYC).", "optB88-vdW single point on a slab in our DFT code, with a search for lower electronic states, 2 runs (90 to 100 atoms): 108 to 154 s each on 16 vCPUs (Intel Xeon).", "RPBE single point on a slab in our DFT code, with a search for lower electronic states, 2 runs (90 to 100 atoms): 38 to 53 s each on 16 vCPUs (AMD EPYC).", "searches for saddles and their ends with a learned potential, and not DFT (100 atoms): 17 s on one shared H100.", "rev-vdW-DF2 force constants of an adsorbate by finite differences in our DFT code, 2 runs (100 atoms): 447 to 1,533 s each on 16 vCPUs (AMD EPYC, Intel Xeon)."]}